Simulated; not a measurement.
{"formula": "TaRhCu2", "space_group": "I-4m2", "property": "plasma frequency and Fermi velocity", "method": {"name": "r²SCAN", "program": "The DFT code and BoltzTraP2 26.3.1", "known_error": "In our tests on 28 metals, its plasma frequencies missed the measured ones by 13% in the median and were mostly too high, most of all in the magnets Fe and FeSn, at 1.7 and 2.6 times the measured."}, "notes": ["BoltzTraP2 interpolated the bands from 330 irreducible k-points. The sums over the Fermi surface are at 300 K, without spin–orbit coupling. The plasma frequency is Drude's, unscreened. All electrons are taken to have one mean free path λ, which isn't calculated. Correlations that make electrons heavier are left out."], "structure": {"cell": {"a": 3.763, "c": 7.657}, "sites": [["Ta", "2a", 0, 0, 0], ["Rh", "2c", 0, 0.5, 0.25], ["Cu", "2b", 0, 0, 0.5], ["Cu", "2d", 0, 0.5, 0.75]], "relaxed_in": "r²SCAN", "starting_structure": "a calculated one from the Alexandria database"}, "values": {"plasma_frequency_eV": 2.55, "rms_fermi_velocity_1e5_m_per_s": 2.44, "resistivity_times_mean_free_path_1e-16_ohm_m2": 25.6, "lowest_plasma_frequency_eV": 1.53, "highest_plasma_frequency_eV": 2.93, "resistivity_times_mean_free_path_along_best_axis_1e-16_ohm_m2": 21.8, "resistivity_times_mean_free_path_along_worst_axis_1e-16_ohm_m2": 39.8}, "ground_state": {"method": "r²SCAN", "program": "dft", "energy_above_hull_meV_per_atom": 64, "magnetic_order": "none"}, "notes_on_the_results": {"notes": ["The plasma frequency is 2.93 eV in the ab plane and 1.53 along c, with a root mean square of 2.55. On their own k-mesh, these sums have 0.57 states per eV and atom at the Fermi level.", "The resistivity times λ is 21.8 × 10⁻¹⁶ Ω m² in the ab plane and 39.8 along c, with a harmonic mean of 25.6."]}, "run_times": {"this_property": ["r²SCAN single point with band energies, 3 runs (4 atoms, 864 k-points): from 12 s (bands at 163 k-points) to 17 s (bands at 320 k-points) on 4 vCPUs (AMD EPYC), summing to 44 s.", "BoltzTraP2, band interpolation and Boltzmann transport, 2 runs (4 atoms, 4 bands): 8 s (163 irreducible k-points) and 8 s (330 irreducible k-points) on 4 vCPUs (AMD EPYC).", "Together these used 4.0 vCPU-minutes."]}}